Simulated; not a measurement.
{"formula": "Tl3PS4", "space_group": "Pnma", "property": "relaxed structure and ground state", "method": {"name": "OFR2", "program": "VASP 6.6.1", "in_general": "The crystal is relaxed with density functional theory in VASP, a plane-wave PAW code, using OFR2, a meta-GGA functional that takes the density's Laplacian in place of the orbitals' kinetic energy, with spin. DFT starts from a learned potential's guess (PET-MAD or PET-OMat) where that lies near the starting structure, and from the starting structure too where the guess goes far. A few collinear magnetic orders are tried wherever a moment survives, and the relaxation keeps the starting symmetry unless such an order lowers it. All this is at 0 K, for perfectly ordered crystals, without zero-point energy, spin–orbit coupling, a Hubbard U or long-range dispersion forces. VASP gives the energies, forces and stresses, and our own optimiser moves the atoms and the cell, with the stress corrected for the finite cutoff. In our tests 14 of 17 magnets with up to four atoms gave a result, for 4 to 38 core-hours each, and most larger ones hadn't after three hours on 16 CPUs. Its stress missed its energy's slope by enough to move the volumes of elemental H, Mn and Fe by 4 to 5%, and its forces on Zr were noisy by up to 0.08 eV/Å. Two elements that it doesn't take here converged in it to energies that seem too low by over 0.1 eV per atom, and a compound could do the same.", "caveats": ["Spin–orbit coupling, which is left out, may narrow this gap. In our tests on 202 insulators with thallium, pooled over methods from PBE and r²SCAN to hybrids and G₀W₀, it took 0.15 eV off the gap in the median, and up to 1.0.", "In our tests this functional took one or more elements, which it isn't run on, to energies that seem too low by over 0.1 eV per atom. A compound could do the same."]}, "structure": {"cell": {"a": 8.781, "b": 10.741, "c": 8.987}, "sites": [["Tl", "4c", 0.1116, 0.25, 0.1113], ["Tl", "8d", 0.0599, 0.5495, 0.3032], ["P", "4c", 0.2217, 0.25, 0.5281], ["S", "4c", 0.0063, 0.25, 0.4387], ["S", "4c", 0.1984, 0.25, 0.7582], ["S", "8d", 0.1609, 0.5931, 0.966]], "relaxed_in": "OFR2", "starting_structure": "a measured one from the Crystallography Open Database", "before_relaxation": {"space_group": "Pnma", "cell": {"a": 8.733, "b": 10.849, "c": 8.959}, "sites": [["Tl", "4c", 0.1219, 0.25, 0.1115], ["Tl", "8d", 0.0551, 0.5488, 0.3029], ["P", "4c", 0.224, 0.25, 0.527], ["S", "4c", 0.011, 0.25, 0.438], ["S", "4c", 0.202, 0.25, 0.755], ["S", "8d", 0.16, 0.5964, 0.965]]}}, "values": {"volume_Å3_per_atom": 26.49, "density_g_per_cm3": 6.05, "formation_energy_eV_per_atom": -0.454, "band_gap_eV": 2.03, "least_direct_gap_eV": 2.05, "magnetic_order": "none"}, "measured": ["Measured at an unlisted temperature: a = 8.733 Å, b = 10.849 Å and c = 8.959 Å (Bulletin de la Societe Chimique de France, page 429, 1981; COD 1530880). The relaxed volume is 0.1% smaller. In the measured cell, the relaxed fractional coordinates put every atom within 0.09 Å of its measured place."], "notes_on_the_results": {"notes": ["Relaxed Tl₃PS₄: space group Pnma, 32 atoms in the primitive cell, 26.49 Å³ per atom, 6.05 g/cm³", "Neighbours: Tl1 has 5 S at 3.01 to 3.49 Å and 2 Tl at 3.68 Å [2 more S at 3.93 Å]. Tl2 has 7 S at 3.05 to 3.47 Å and 1 Tl at 3.68 Å [1 more S at 4.10 Å]. P has 4 S (3 at 2.05 and 1 at 2.08 Å). S1 has 1 P at 2.05 Å and 6 Tl at 3.08 to 3.49 Å. S2 has 1 P at 2.08 Å and 5 Tl (2 at 3.05, 2 at 3.18 and 1 at 3.26 Å). S3 has 1 P at 2.05 Å and 4 Tl at 3.01 to 3.46 Å. The shortest Tl–P distance is 3.61 Å.", "Formation energy: −0.454 eV per atom, from hcp Tl (space group P6_3/mmc), black P (space group Cmce; measured enthalpies usually start from red P or else from white P, which lies higher) and orthorhombic S₈ (space group Fddd).", "Magnetism: no moments survive from a start with parallel spins.", "Band gap (OFR2): 2.03 eV, indirect, from a point near k = (0, 0, 0.28) to a point near k = (0, 0.22, 0). At their nearest, the two edges' k-points lie 0.23 Å⁻¹ apart. The least direct gap is 2.05 eV, at a point near k = (0, 0, 0.17). Spin–orbit coupling, which is left out, may narrow this gap. In our tests on 202 insulators with thallium, pooled over methods from PBE and r²SCAN to hybrids and G₀W₀, it took 0.15 eV off the gap in the median, and up to 1.0. Here k is in the reciprocal axes of the conventional cell."]}, "run_times": {"this_calculation": ["The learned potential PET-MAD, first guess at the structure, which DFT may not use (32 atoms): 10 s on 4 vCPUs (Intel Xeon).", "VASP, OFR2 single point (32 atoms, 8 k-points, spin-polarised, light settings): 9.2 min on 16 vCPUs (AMD EPYC).", "The learned potential PET-OMat, finite-difference Hessian to precondition DFT's relaxation, 2 runs (32 atoms): 10 to 13 s each on 4 vCPUs.", "VASP, OFR2 relaxation (32 atoms, 8 k-points, 4 steps): 20 min on 16 vCPUs (AMD EPYC).", "VASP, OFR2 relaxation (32 atoms, 36 k-points, 3 steps): 9.6 min on 32 vCPUs (AMD EPYC).", "VASP, OFR2 single point with band energies (32 atoms, 3×3×3 k-mesh, bands at 73 k-points): 36 min on 16 vCPUs (AMD EPYC).", "Together these used 23 vCPU-hours."]}}